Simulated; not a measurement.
{"material": "amorphous Al₈₀B₂₀ oxide", "family": "silicate glasses and oxynitrides", "design": {"base": "Al", "second": "B", "second_percent": 20, "third": null, "third_percent": 0, "fourth": null, "fourth_percent": 0, "nitrogen": 0}, "nominal_atomic_percent": {"Al": 32.0, "B": 8.0, "O": 60.0}, "method": "One cell of this glass, which learned potentials quenched from the melt and DFT then relaxed. One cell's values scatter about the glass's. Springs kept the hot anions from pairing. So fast a quench leaves more disorder than a real glass has, and the composition may really crystallise or unmix. VASP then calculated the cells in r²SCAN+rVV10 at one k-point, without spin. A cell counts as relaxed if no force is over 0.15 eV/Å. A learned potential proposes how the ions follow a strain or a field, and directions in which it slides are pinned. That can leave one cell's modulus a fifth too high. The moduli are Voigt's averages, an upper bound. Neighbours are counted within 1.32 times the cation's usual distance to its three nearest anions, and their means are over the cations. The mean bond length averages each kind of bond's median. The formation energy is from the elements' crystals and molecules, whose runs had their own cutoff and k-meshes, with no correction. The electrons' responses are plain r²SCAN's. The spectrum is of independent electrons on a finer mesh, with the empty bands raised by HSE06's shift. Tauc's line is fitted where α is 30,000 to 200,000 per cm, and no gap is given where it ends well below the cells' lowest transitions. The index is at 633 nm, from ε∞ in a finite field, with that spectrum's dispersion.", "check_against_measurements": {"summary": "Against measurements on dense films and bulk glasses of oxides and oxynitrides, this method's mean error, and its root-mean-square error in a change, were: density 1% low and 5% (45 cases); Young's modulus 18% low and 21% (29 cases); index 1% high and 3% (34 cases); dielectric constant κ 3% low and 37% (76 cases); Tauc gap 13% low and 23% (31 cases, and 1 with no value). Over amorphous materials of all sorts, they were 1% high and 2% for 50 bond lengths, and 1% high and 13% for 53 coordination numbers. No formation energy or thermal conductivity was compared.", "properties": {"density": {"bar": "met", "least_change_taken_as_resolved": "12%"}, "Young's modulus": {"bar": "missed, with an error in a change of 21% (23% among films), against a bar of 11% and 64% for predicting no change", "least_change_taken_as_resolved": "26%"}, "refractive index": {"bar": "missed, with an error in a change of 4.1% among films, against a bar of 3.5% and 19% for predicting no change", "least_change_taken_as_resolved": "7%"}, "dielectric constant κ": {"bar": "missed, with an error in a change of 37% (45% among films), against a bar of 15% and 90% for predicting no change", "least_change_taken_as_resolved": "45%"}, "Tauc gap": {"bar": "missed, with an error in a change of 23%, against a bar of 9% and 39% for predicting no change", "least_change_taken_as_resolved": "26%"}, "mean bond length": {"bar": "missed, with an error in a change of 2.7% among films, against a bar of 2% and 22% for predicting no change", "least_change_taken_as_resolved": "4%"}, "mean coordination number": {"bar": "missed, with an error in a change of 13% (15% among films), against a bar of 10% and 69% for predicting no change", "least_change_taken_as_resolved": "17%"}}}, "atoms_in_the_cell": {"Al": 32, "B": 8, "O": 60}, "density_g_per_cm3": 2.946, "youngs_modulus_gpa": 139.863, "mean_coordination": 4.25, "mean_bond_length_angstrom": 1.746, "formation_energy_ev_per_atom": -3.059, "static_dielectric_constant": 7.282, "refractive_index": 1.643, "tauc_gap_ev": 5.925, "bulk_modulus_gpa": 115.807, "shear_modulus_gpa": 53.847, "electronic_dielectric_constant": 2.664, "hse06_gap_between_levels_at_gamma_ev": 5.434, "failures": [], "structure_from_the_learned_potential": {"cubic_cell_side_angstrom": 10.248, "positions_angstrom": {"Al": [[6.075, 8.108, 6.64], [3.625, 6.011, 0.541], [0.233, 6.367, 3.647], [3.518, 10.23, 7.846], [2.874, 4.885, 2.986], [0.086, 3.995, 2.113], [6.375, 0.183, 2.419], [3.459, 7.234, 3.481], [0.807, 5.058, 6.534], [7.94, 5.648, 1.529], [8.795, 1.384, 9.341], [10.063, 1.276, 2.143], [3.888, 1.853, 3.241], [6.646, 7.561, 3.884], [1.986, 3.459, 0.031], [9.429, 4.536, 9.4], [9.939, 9.748, 6.921], [9.08, 8.91, 3.237], [4.484, 9.495, 4.646], [8.235, 7.312, 8.714], [7.158, 0.736, 5.179], [5.702, 1.61, 9.908], [3.832, 5.801, 6.306], [6.42, 9.354, 9.656], [7.347, 2.701, 2.488], [5.649, 4.781, 2.78], [2.024, 8.024, 9.758], [0.922, 0.129, 9.686], [8.919, 6.973, 5.949], [2.992, 3.215, 7.217], [3.686, 9.418, 1.484], [1.314, 2.811, 4.628]], "B": [[2.397, 0.688, 5.809], [9.444, 8.435, 0.486], [10.014, 0.712, 4.823], [5.436, 4.381, 9.179], [1.843, 5.449, 8.464], [6.779, 3.466, 5.307], [2.277, 1.155, 1.131], [7.178, 5.004, 7.276]], "O": [[2.177, 6.297, 9.521], [6.794, 2.268, 5.891], [10.056, 0.083, 3.463], [5.086, 0.623, 3.683], [0.966, 0.186, 5.764], [2.774, 4.509, 1.168], [8.734, 3.043, 9.003], [9.575, 8.153, 1.781], [2.041, 1.708, 10.011], [2.641, 1.582, 4.625], [8.493, 5.946, 10.072], [3.304, 9.014, 3.191], [3.401, 7.86, 0.606], [7.181, 0.714, 9.357], [3.334, 9.836, 5.985], [4.18, 3.58, 3.173], [7.044, 4.631, 5.977], [2.211, 5.955, 7.14], [6.639, 3.665, 3.921], [8.169, 5.985, 7.444], [1.814, 6.582, 2.918], [1.546, 3.549, 6.175], [5.002, 3.088, 9.397], [1.957, 9.984, 0.947], [5.007, 7.835, 4.28], [7.523, 1.16, 3.461], [10.036, 2.071, 4.666], [3.64, 1.125, 1.618], [0.332, 5.247, 8.229], [8.215, 8.544, 10.097], [3.338, 5.81, 4.617], [4.305, 6.013, 2.309], [4.653, 7.206, 6.854], [2.181, 9.384, 8.611], [4.825, 0.161, 9.02], [9.395, 8.101, 7.297], [6.843, 6.271, 2.783], [0.307, 8.473, 9.909], [8.869, 0.139, 5.608], [9.108, 2.755, 2.203], [5.574, 9.419, 1.093], [10.039, 5.668, 5.326], [6.322, 1.669, 1.372], [6.692, 8.206, 8.305], [6.509, 4.578, 8.334], [7.327, 9.001, 3.149], [1.445, 1.939, 2.05], [2.76, 1.449, 7.119], [0.367, 4.071, 0.395], [10.0, 0.503, 8.33], [4.272, 4.153, 6.637], [1.287, 4.094, 3.44], [7.277, 7.405, 5.509], [6.004, 9.728, 5.82], [2.375, 4.073, 8.676], [9.723, 0.715, 0.514], [9.617, 7.759, 4.394], [4.921, 5.465, 9.788], [9.446, 5.47, 2.487], [6.877, 4.205, 1.532]]}}, "structure_relaxed_by_dft": {"cubic_cell_side_angstrom": 10.248, "positions_angstrom": {"Al": [[6.072, 8.111, 6.643], [3.616, 6.02, 0.541], [0.23, 6.362, 3.65], [3.527, 10.226, 7.844], [2.876, 4.885, 2.988], [0.096, 3.991, 2.107], [6.38, 0.183, 2.421], [3.46, 7.232, 3.485], [0.803, 5.056, 6.535], [7.944, 5.653, 1.529], [8.796, 1.39, 9.341], [10.044, 1.275, 2.153], [3.891, 1.852, 3.247], [6.649, 7.557, 3.888], [1.984, 3.465, 0.027], [9.425, 4.544, 9.389], [9.945, 9.75, 6.923], [9.083, 8.909, 3.245], [4.487, 9.492, 4.646], [8.246, 7.32, 8.71], [7.172, 0.729, 5.178], [5.701, 1.596, 9.915], [3.837, 5.805, 6.308], [6.429, 9.346, 9.662], [7.347, 2.704, 2.482], [5.649, 4.781, 2.761], [2.021, 8.033, 9.763], [0.923, 0.133, 9.685], [8.917, 6.967, 5.953], [2.994, 3.213, 7.227], [3.684, 9.42, 1.488], [1.314, 2.816, 4.632]], "B": [[2.401, 0.689, 5.812], [9.437, 8.436, 0.489], [10.022, 0.709, 4.824], [5.433, 4.379, 9.179], [1.843, 5.455, 8.465], [6.777, 3.468, 5.298], [2.268, 1.157, 1.137], [7.178, 5.005, 7.274]], "O": [[2.174, 6.307, 9.522], [6.8, 2.263, 5.877], [10.07, 0.076, 3.466], [5.085, 0.617, 3.678], [0.969, 0.186, 5.77], [2.758, 4.519, 1.171], [8.739, 3.047, 8.984], [9.562, 8.157, 1.785], [2.031, 1.711, 10.01], [2.643, 1.587, 4.622], [8.498, 5.954, 10.073], [3.306, 9.012, 3.196], [3.399, 7.865, 0.61], [7.186, 0.711, 9.369], [3.34, 9.834, 5.985], [4.182, 3.578, 3.16], [7.041, 4.636, 5.97], [2.21, 5.957, 7.131], [6.632, 3.668, 3.907], [8.182, 5.982, 7.447], [1.815, 6.583, 2.931], [1.551, 3.547, 6.18], [5.014, 3.078, 9.4], [1.952, 9.981, 0.948], [5.009, 7.83, 4.279], [7.532, 1.16, 3.459], [10.039, 2.072, 4.67], [3.632, 1.127, 1.622], [0.333, 5.248, 8.23], [8.206, 8.544, 10.098], [3.354, 5.799, 4.616], [4.303, 6.014, 2.304], [4.641, 7.219, 6.857], [2.182, 9.392, 8.613], [4.83, 0.157, 9.016], [9.399, 8.105, 7.297], [6.846, 6.275, 2.778], [0.304, 8.475, 9.911], [8.87, 0.134, 5.611], [9.108, 2.764, 2.212], [5.575, 9.425, 1.094], [10.034, 5.658, 5.323], [6.322, 1.67, 1.376], [6.697, 8.206, 8.301], [6.505, 4.591, 8.335], [7.327, 9.002, 3.157], [1.427, 1.941, 2.054], [2.77, 1.45, 7.121], [0.359, 4.068, 0.385], [9.999, 0.507, 8.333], [4.274, 4.158, 6.652], [1.286, 4.099, 3.445], [7.272, 7.397, 5.516], [6.013, 9.725, 5.811], [2.379, 4.075, 8.679], [9.716, 0.716, 0.518], [9.61, 7.749, 4.397], [4.901, 5.462, 9.783], [9.454, 5.469, 2.482], [6.883, 4.209, 1.519]]}}, "run_times": ["melt and quench on the learned potential PET-MAD-S 1.6, 4 runs (100 atoms): 6,317 to 7,640 s each on 4 vCPUs (AMD EPYC).", "r²SCAN+rVV10 relaxation in VASP, 6 runs (100 atoms): 160 to 390 s each on 16 vCPUs (AMD EPYC, Intel Xeon).", "r²SCAN response to a field in VASP, 4 runs (100 atoms): 339 to 962 s each on 16 vCPUs (AMD EPYC, Intel Xeon).", "r²SCAN+rVV10 force constants in VASP, 4 runs (100 atoms): 320 to 646 s each on 16 vCPUs (AMD EPYC, Intel Xeon).", "r²SCAN+rVV10 elastic constants in VASP, 6 runs (100 atoms): 412 to 777 s each on 16 vCPUs (AMD EPYC, Intel Xeon).", "HSE06 levels in VASP, 4 runs (100 atoms): 80 to 112 s each on 16 vCPUs (AMD EPYC, Intel Xeon).", "r²SCAN optical spectrum in VASP, 4 runs (100 atoms): 233 to 402 s each on 16 vCPUs (AMD EPYC, Intel Xeon).", "melt and quench on the learned potential PET-MAD-S 1.6 (with VASP's single points, to correct its pressure), 2 runs (100 atoms): 4,988 to 5,080 s each on 4 vCPUs (Intel Xeon)."]}